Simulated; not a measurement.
{"material": "amorphous Ge₁₃Se₇₃Te₁₄", "family": "selector and phase-change alloys", "design": {"base": "Se", "second": "Te", "second_percent": 14, "third": "Ge", "third_percent": 13, "fourth": null, "fourth_percent": 0}, "nominal_atomic_percent": {"Ge": 13.0, "Se": 73.0, "Te": 14.0}, "method": "One cell of this glass, which learned potentials quenched from the melt and DFT then relaxed. One cell's values scatter about the glass's. The melts were cooled under a load, which was chosen to bring six trial glasses near their measured densities. So fast a quench leaves more disorder than a real glass has, and the composition may really crystallise or unmix. VASP then calculated the cells in r²SCAN+rVV10 at one k-point, without spin. A cell counts as relaxed if no force is over 0.15 eV/Å. A learned potential proposes how the ions follow a strain or a field, and directions in which it slides are pinned. That can leave one cell's modulus a fifth too high. The moduli are Voigt's averages, an upper bound. Neighbours are counted within 0.4 Å of the sum of their covalent radii but not across four-membered rings, and their means are over the atoms. The mean bond length averages each kind of bond's median. The formation energy is from the elements' crystals and molecules, whose runs had their own cutoff and k-meshes, with no correction. The electrons' responses are plain r²SCAN's. The spectrum is of independent electrons on a finer mesh, with the empty bands raised by HSE06's shift. Tauc's line is fitted where α is 100,000 to 400,000 per cm. The index is at 1550 nm, from that spectrum alone. The index leaves out the defects' absorption, below the Tauc gap or under 0.25 eV in r²SCAN. A nearly gapless cell's index can be a fifth from the others'.", "check_against_measurements": {"summary": "Against measurements on chalcogenide films and glasses, this method's mean error, and its root-mean-square error in a change, were: density 3% low and 4% (32 cases, and 1 with no value); Young's modulus 14% low and 20% (32 cases); index 7% high and 11% (18 cases); dielectric constant κ 4% high and 24% (8 cases, and 2 with no value); Tauc gap 22% low and 29% (27 cases). Over amorphous materials of all sorts, they were 1% high and 2% for 50 bond lengths, and 1% high and 13% for 53 coordination numbers. Between like materials the Tauc gap did no better than predicting no change. There were too few cases to judge dielectric constant κ. No formation energy or thermal conductivity was compared.", "properties": {"density": {"bar": "met", "least_change_taken_as_resolved": "10%"}, "Young's modulus": {"bar": "missed, with an error in a change of 20%, against a bar of 13% and 44% for predicting no change", "least_change_taken_as_resolved": "22%"}, "refractive index": {"bar": "missed, with an error in a change of 11%, against a bar of 3.5% and 22% for predicting no change", "least_change_taken_as_resolved": "13%"}, "mean bond length": {"bar": "missed, with an error in a change of 2.7% among films, against a bar of 2% and 22% for predicting no change", "least_change_taken_as_resolved": "4%"}, "mean coordination number": {"bar": "missed, with an error in a change of 13% (15% among films), against a bar of 10% and 69% for predicting no change", "least_change_taken_as_resolved": "17%"}}, "failed": {"Tauc gap, between like materials": "an error in a change of 29%, against a bar of 9% and 24% for predicting no change"}}, "atoms_in_the_cell": {"Ge": 13, "Se": 73, "Te": 14}, "density_g_per_cm3": 4.41, "youngs_modulus_gpa": 12.315, "mean_coordination": 2.3, "mean_bond_length_angstrom": 2.438, "formation_energy_ev_per_atom": -0.027, "bulk_modulus_gpa": 11.279, "shear_modulus_gpa": 4.672, "failures": [], "structure_from_the_learned_potential": {"cubic_cell_side_angstrom": 14.738, "positions_angstrom": {"Ge": [[3.611, 2.724, 5.731], [1.287, 5.058, 4.562], [7.062, 8.925, 7.465], [6.692, 3.958, 13.627], [4.466, 8.87, 5.821], [8.47, 1.658, 11.721], [2.157, 8.417, 3.793], [6.929, 1.997, 6.514], [14.075, 10.72, 11.243], [9.07, 12.11, 0.376], [0.928, 11.955, 4.071], [7.436, 6.912, 0.859], [10.781, 7.741, 1.81]], "Se": [[4.386, 9.191, 3.454], [9.022, 10.745, 13.13], [6.767, 3.383, 4.584], [3.166, 12.764, 3.889], [7.306, 1.654, 13.795], [4.98, 0.538, 11.542], [12.481, 2.353, 11.031], [12.159, 12.029, 10.738], [13.946, 13.241, 3.027], [3.498, 7.689, 10.806], [10.259, 3.244, 2.292], [3.212, 5.053, 5.933], [13.343, 8.911, 12.667], [2.916, 4.377, 9.444], [7.362, 8.567, 9.828], [0.443, 9.845, 3.035], [11.537, 9.981, 2.066], [4.373, 12.282, 13.427], [14.114, 6.026, 5.546], [3.033, 14.1, 13.917], [8.282, 13.384, 4.741], [2.153, 8.456, 6.173], [9.51, 7.473, 14.561], [10.941, 13.428, 14.567], [6.715, 1.444, 10.098], [4.427, 4.522, 13.129], [7.611, 5.162, 11.84], [8.643, 2.799, 8.01], [8.506, 5.105, 7.48], [6.762, 12.529, 3.102], [6.166, 10.288, 10.9], [1.861, 6.357, 2.642], [2.069, 12.573, 7.534], [4.123, 11.012, 0.691], [0.975, 2.841, 3.728], [3.483, 4.194, 0.51], [14.478, 12.684, 0.809], [9.132, 9.12, 6.344], [2.53, 9.142, 12.316], [6.909, 14.324, 6.377], [4.917, 2.087, 3.822], [1.896, 2.504, 0.181], [6.149, 10.019, 0.153], [9.539, 6.731, 3.592], [9.442, 10.952, 2.44], [7.226, 13.499, 1.032], [7.449, 7.726, 3.084], [5.862, 7.095, 6.524], [4.158, 0.309, 1.027], [5.498, 10.68, 6.97], [7.693, 11.925, 11.555], [11.528, 7.103, 8.36], [0.135, 9.677, 9.226], [1.839, 6.439, 9.536], [2.688, 0.088, 2.833], [12.528, 2.014, 5.186], [1.776, 0.809, 9.291], [11.969, 6.334, 10.55], [10.777, 5.419, 6.921], [11.101, 14.406, 1.978], [3.6, 14.115, 10.136], [0.142, 12.079, 6.345], [14.522, 9.293, 14.625], [14.318, 0.171, 14.664], [4.841, 2.161, 7.657], [9.953, 14.517, 11.631], [1.468, 1.72, 5.755], [11.935, 1.782, 1.482], [12.133, 14.444, 8.255], [12.889, 6.677, 1.705], [7.139, 4.595, 1.127], [5.691, 7.781, 14.228], [0.894, 12.259, 12.186]], "Te": [[0.457, 5.605, 12.738], [1.763, 2.66, 11.044], [13.799, 4.414, 10.405], [10.653, 10.136, 9.942], [10.014, 2.45, 4.739], [12.569, 5.07, 3.665], [9.722, 14.357, 9.052], [14.459, 3.912, 14.719], [1.983, 7.891, 14.532], [2.52, 10.423, 9.004], [9.855, 3.838, 11.479], [9.644, 11.318, 7.603], [14.276, 14.47, 12.092], [12.55, 2.162, 7.754]]}}, "structure_relaxed_by_dft": {"cubic_cell_side_angstrom": 14.734, "positions_angstrom": {"Ge": [[3.883, 2.664, 5.519], [1.596, 5.131, 4.366], [6.79, 9.084, 7.986], [6.585, 4.144, 14.061], [4.345, 9.018, 6.084], [8.263, 1.972, 12.046], [2.348, 8.544, 3.748], [7.092, 2.288, 6.692], [13.791, 10.75, 11.157], [9.054, 12.201, 0.802], [1.275, 12.066, 3.712], [7.744, 7.074, 0.747], [11.14, 7.82, 1.575]], "Se": [[4.549, 9.472, 3.762], [9.039, 10.625, 13.723], [6.931, 3.812, 4.849], [3.579, 12.761, 3.639], [7.482, 1.951, 14.29], [4.789, 0.66, 11.845], [11.903, 2.287, 10.845], [11.671, 11.814, 11.315], [14.262, 13.45, 2.799], [3.683, 7.151, 10.212], [10.121, 3.575, 2.384], [3.48, 5.0, 5.802], [13.53, 8.823, 12.612], [2.558, 3.986, 8.934], [6.987, 8.627, 10.321], [0.736, 9.949, 2.75], [11.825, 10.115, 1.154], [3.644, 11.728, 13.252], [14.408, 6.055, 5.408], [2.57, 13.641, 14.029], [8.849, 13.501, 5.191], [2.027, 8.453, 6.109], [9.908, 6.862, 14.5], [10.27, 14.028, 14.646], [6.305, 2.095, 10.637], [4.315, 4.382, 13.347], [7.489, 5.433, 12.313], [8.534, 3.165, 8.393], [8.571, 5.378, 7.482], [7.476, 12.053, 3.997], [6.1, 10.552, 11.357], [2.267, 6.507, 2.505], [2.128, 12.477, 7.359], [3.76, 10.398, 0.476], [1.23, 2.967, 3.4], [3.316, 3.776, 0.672], [13.769, 12.648, 0.662], [8.874, 9.199, 6.852], [2.794, 8.582, 11.779], [7.08, 14.622, 6.338], [5.442, 2.289, 3.741], [1.748, 2.198, 14.648], [6.066, 10.069, 0.398], [9.874, 7.41, 3.544], [10.346, 11.252, 2.587], [7.036, 12.977, 1.868], [7.94, 8.484, 2.654], [5.771, 7.267, 6.82], [4.256, 14.715, 0.55], [5.183, 10.793, 7.464], [7.912, 11.875, 12.042], [11.885, 7.097, 8.011], [14.299, 9.871, 8.982], [1.749, 6.12, 9.188], [3.224, 0.143, 2.653], [12.371, 1.582, 5.028], [1.967, 0.425, 9.313], [12.214, 6.346, 10.22], [10.834, 5.435, 6.756], [11.025, 14.681, 2.073], [4.034, 13.982, 10.24], [0.312, 12.318, 5.925], [0.384, 9.125, 14.311], [13.956, 0.083, 14.354], [4.87, 1.919, 7.55], [9.577, 0.054, 11.583], [1.733, 1.685, 5.311], [11.763, 2.07, 1.568], [10.905, 14.165, 8.02], [13.242, 6.702, 1.651], [6.786, 5.04, 1.523], [6.311, 8.056, 13.868], [0.672, 12.435, 11.622]], "Te": [[0.361, 5.364, 12.409], [1.656, 2.351, 10.836], [13.522, 4.084, 10.078], [10.702, 9.472, 10.691], [10.032, 2.7, 4.813], [12.756, 5.18, 3.633], [8.645, 14.698, 9.103], [14.43, 3.725, 14.468], [2.196, 7.267, 13.97], [2.045, 10.342, 8.897], [9.722, 4.087, 11.664], [10.205, 10.797, 8.283], [13.68, 14.31, 11.869], [12.196, 1.607, 7.588]]}}, "run_times": ["melt and quench on a learned NEP in LAMMPS, and an anneal on PET-MAD-S 1.6, 6 runs (100 atoms): 1,219 to 1,499 s each on 4 vCPUs (AMD EPYC).", "r²SCAN+rVV10 relaxation in VASP, 6 runs (100 atoms): 1,253 to 3,045 s each on 16 vCPUs (AMD EPYC, Intel Xeon).", "r²SCAN response to a field in VASP, with no result: 108 s on 16 vCPUs (AMD EPYC).", "r²SCAN+rVV10 elastic constants in VASP, 6 runs (100 atoms): 961 to 1,329 s each on 16 vCPUs (AMD EPYC, Intel Xeon).", "HSE06 levels in VASP, 4 runs (100 atoms): 209 to 240 s each on 16 vCPUs (AMD EPYC).", "r²SCAN optical spectrum in VASP, 4 runs (100 atoms): 510 to 872 s each on 16 vCPUs (AMD EPYC, Intel Xeon).", "r²SCAN response to a field in VASP, 3 runs (100 atoms): 2,531 to 3,423 s each on 16 vCPUs (AMD EPYC).", "r²SCAN+rVV10 force constants in VASP, 3 runs (100 atoms): 779 to 1,189 s each on 16 vCPUs (AMD EPYC)."]}